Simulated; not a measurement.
{"formula": "Ca9CdO10", "space_group": "C2/m", "property": "point defect", "of": {"defect": "La on Ca's site", "site": ["Ca", "4h", 0, 0.301, 0.5]}, "method": {"name": "HSE06 supercell at one k-point, with the atoms held where r²SCAN left them after a search in PBEsol, and corrected for its size", "program": "VASP 6.6.1, with our DFT code for the band gap and the permittivities, and pydefect 0.10.1 for the correction"}, "notes": ["Charges from +1 to −1 were calculated, in a supercell of 60 atoms whose images lie 9.6 Å apart. There, at one mean-value k-point, away from Γ, VASP relaxed 13 defect structures with PBEsol, and then, with r²SCAN, the best at each charge that the defect held. A relaxation stops, often at its first step in the second functional, once it is predicted to gain under 4 meV more in the first or 8 meV in the second, and that gain is counted. One that runs out of steps may have up to 50 meV left. The size correction (after Kumagai and Oba) uses a static permittivity of 14.3. Of three sites it is on the one that is lowest at a charge of +1, by 0.02 and 0.02 eV in PBEsol. Its other charges were started only there, and on another site its levels may differ. Of the five sites that Ca has, only three were calculated.", "Where La has a partly filled d or f shell, its levels are less sure, since its structures and spins come from semilocal functionals, and a hybrid too can misplace such a shell.", "This La has its usual valence at a charge of +1, so at −1 the last electrons may be trapped on the host's atoms beside it. Only the nearest neighbours are listed, so longer bonds may be left out.", "The remaining notes are on the crystal's structure and ground state.", "The gap in r²SCAN is typically 20 to 30% too narrow, by our tests."], "caution": "Some of these results are doubtful; see the notes after them.", "structure": {"cell": {"a": 5.859, "b": 16.909, "c": 5.859, "beta": 109.48}, "sites": [["Ca", "2a", 0, 0, 0], ["Ca", "4g", 0, 0.2006, 0], ["Ca", "4g", 0, 0.4008, 0], ["Ca", "4h", 0, 0.0994, 0.5], ["Ca", "4h", 0, 0.301, 0.5], ["Cd", "2d", 0, 0.5, 0.5], ["O", "4i", 0.2477, 0, 0.7522], ["O", "8j", 0.2481, 0.1006, 0.248], ["O", "8j", 0.2501, 0.1998, 0.75]], "relaxed_in": "r²SCAN", "starting_structure": "a guess, made by putting other elements into another crystal's structure, and relaxing or resizing it with learned potentials"}, "values": {"host_band_gap_eV": 5.09, "stable_charges": null, "transition_levels": [{"charges": "+1/-1", "above_valence_band_eV": null, "below_conduction_band_eV": null}]}, "ground_state": {"method": "r²SCAN", "program": "our DFT code", "energy_above_hull_meV_per_atom": 0, "magnetic_order": "none"}, "notes_on_the_results": {"notes": ["VASP then ran HSE06 on three of the defect's structures and on the perfect cell, with the atoms held. Those are the states that were stable in r²SCAN or might become so, with any other spin that lay lowest in PBEsol but that neither of the two could hold, and the hybrid hasn't tested any other charge. The valence-band top is the perfect cell's highest level, moved by r²SCAN's step from its k-point to the true top, and the gap of 5.1 eV is HSE06's by our DFT code.", "As the Fermi level rises through the gap, the defect's charge seems to go from +1 to −1. (+1/−1) isn't settled: at a charge of 0, the study in r²SCAN, with self-interaction taken out, traps its electron, and the hybrid binds it less than that study does, and by under 0.6 eV if at all, on a structure from that study. Whatever that state's energy, the charges +1 and −1 cross 4.76 eV above the valence-band top and 0.33 eV below the conduction-band bottom, so the donor level is at least that deep. The charge of −1 may not be stable at all, since the state at a charge of 0 may lie lower.", "Counting from the valence-band top, the study from r²SCAN's energies, in the same gap, has (+1/0) at 4.19 eV. That study's energy at a charge of 0 isn't plain r²SCAN's, whose self-interaction tends to spread a carrier. The trapped electron's energy is taken from its orbital, as calculated in the same structure without that carrier. Not all of that study's levels are settled.", "At a charge of +1, it has 6 O at 2.41 Å, where Ca had 6 O at 2.39 Å. At a charge of −1, it has 6 O at 2.39 to 2.53 Å, where Ca had 6 O at 2.39 Å.", "With self-interaction taken out, the study in r²SCAN traps an electron 0.90 eV from the conduction-band bottom, at a charge of 0. Methods can differ by half an eV or more on such a carrier, even on one structure.", "These further numbers aren't settled. A state at a charge of 0 isn't counted, since a carrier is bound less than in r²SCAN with its self-interaction taken out. If it is counted, then by HSE06's own states, at +1, 0 and −1, the metastable (+1/0) lies 0.26 eV below the conduction-band bottom.", "No starting structure put a second electron into the first one's distortion, so a state with two may lie lower than any here, which would deepen its level or add one.", "HSE06 often makes so wide a gap too narrow, by a few tenths of an eV or, in the widest, by over 2 eV, so levels may lie further from one edge or both than is given, and one just inside the true gap may be missed."], "on_the_method": {"known_error": "Twenty donors' levels were 0.13 eV from measured ones on average, but the eight deeper than 0.1 eV were 0.3 off and the worst 1.2."}}, "run_times": {"this_property": ["Our DFT code, r²SCAN single point (20 atoms, 40 k-points): 22 s on 4 vCPUs (Intel Xeon).", "Our DFT code, HSE06 single point with band energies (20 atoms, 24 k-points, bands at 4 k-points): 3.2 min on 16 vCPUs (Intel Xeon).", "Our DFT code, r²SCAN single point with band energies (20 atoms, 75 k-points, bands at 4 k-points): 43 s on 4 vCPUs (Intel Xeon).", "Our DFT code, r²SCAN DFPT Γ-point phonons, permittivity and Born charges with their ground state (20 atoms, 40 k-points, further k-points of its own for the field's response): 29 s on 16 vCPUs (AMD EPYC).", "pydefect, finite-size charge corrections, 19 runs: 2 to 4 s each on 4 vCPUs, summing to 55 s.", "Its runs, timed or not, include those on the perfect crystal, and the semilocal search for the defect's structures."]}}